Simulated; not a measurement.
{"formula": "Rb2Na4Co2O5", "space_group": "P4_2/mnm", "property": "effective masses", "method": {"name": "r²SCAN+U without spin–orbit coupling or phonons, as the bare bands' conductivity masses, averaged over each edge's carriers at 300 K", "program": "The DFT code and BoltzTraP2 26.3.1"}, "notes": ["A carrier's mass is the harmonic mean over directions.", "The distance to the next band is the least at one k-point, among the states within 0.1 eV of the edge.", "The masses are averaged over magnetic domains.", "The moments are held in their order, which a real crystal may have lost at 300 K. Another order, even of nearly the same energy, can halve or double a heavy mass.", "Values are capped at 50 mₑ. A heavier mass is only rough, and the interpolation's noise can make it far too light.", "These masses can depend strongly on the U, and with the same U two codes differed by a quarter in one of our tests. Real carriers in such a crystal may hop as small polarons, which are left out.", "The remaining notes are on the crystal's structure and ground state.", "In our tests on oxides, the gap in r²SCAN with a U missed measured ones by 0.5 eV on average, and was about as often too wide as too narrow.", "r²SCAN+U can choose the wrong magnetic order, or give one to a crystal that really has none."], "caution": "Some of these results are doubtful; see the notes after them.", "values": {"electron_mass_mₑ": 0.66, "electron_masses_by_direction_mₑ": {"in the ab plane": 0.66, "along c": 0.65}, "electron_density_of_states_mass_mₑ": 0.64, "effective_density_of_conduction_states_at_300_K_per_cm3": 1.3e+19, "conduction_bottom_at": "Γ", "distance_to_the_next_conduction_band_of_its_spin_eV": 0.44, "hole_mass_mₑ": "over 50", "hole_masses_by_direction_mₑ": {"in the ab plane": "over 50", "along c": "over 50"}, "hole_density_of_states_mass_mₑ": 27, "effective_density_of_valence_states_at_300_K_per_cm3": 3.5e+21, "valence_top_at": "Γ", "distance_to_the_next_valence_band_of_its_spin_eV": 0.0}, "structure": {"cell": {"a": 6.44, "c": 10.134}, "sites": [["Rb", "4f", 0.304, 0.304, 0], ["Na", "4d", 0, 0.5, 0.25], ["Na", "4e", 0, 0, 0.2234], ["Co", "4g", 0.2098, 0.7902, 0], ["O", "2a", 0, 0, 0], ["O", "8j", 0.2213, 0.2213, 0.3322]], "relaxed_in": "r²SCAN+U (U = 2.3 eV on Co)", "starting_structure": "a measured one from the Crystallography Open Database"}, "ground_state": {"method": "r²SCAN+U", "program": "dft", "energy_above_hull_meV_per_atom": 0, "magnetic_order": "antiferromagnetic"}, "notes_on_the_results": {"notes": ["Holes, whose edge lies at Γ: 77 mₑ in the ab plane and 75 along c, with a harmonic mean of 77. Their density-of-states mass, with all bands and valleys, is 26.8 mₑ. At the edge's own wavevector, the next band of its spin lies 0.02 eV lower. Among the states within 0.1 eV of the edge, that vertical distance falls to zero."], "on_the_method": {"known_error": "We have no test on magnets or on bands as narrow as its holes', whose masses depend strongly on the functional and the U, and whose real carriers often hop as small polarons."}}, "run_times": {"this_property": ["r²SCAN+U single point with band energies, 6 runs (26 atoms, 96 k-points, spin-polarised): from 39 s (bands at 1 k-point) to 3.5 min (bands at 320 k-points) on 16 vCPUs (AMD EPYC), summing to 9.8 min.", "BoltzTraP2, band interpolation and Boltzmann transport (26 atoms, 12 bands, 156 irreducible k-points): 4 s on 4 vCPUs (AMD EPYC).", "Together these used 2.6 vCPU-hours."]}}